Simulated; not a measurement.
{"series": "A molecule breaks one of a surface atom's bonds (the proton's relay: none; the surface: β-Si₃N₄(0001) with 6.0 NH₂ and 6.0 NH per nm²; the site: 1; the bond: to *N (a back bond); the atom's end groups: (OH)₃; the atom's bonds to the solid: 1; the earlier steps: 2 × H₂O)", "what_changes": "the etchant", "about": "These values are gathered from the members' own records, and the series may have further members that aren't given here. A pair of members is compared in the methods that have both. The methods disagree on it if two put it in opposite orders, each by more than any stated margin, and it's otherwise too close to tell if one is within that margin. Signs are counted likewise. A percentage is null where the mean size is within the margin. Agreement between methods doesn't show that they're right.", "quantities": [{"quantity": "the barrier from the lowest earlier minimum on the surface to the saddle, in eV", "methods_and_checks": ["Plane-wave PAW DFT on slabs in the DFT code, with no zero-point terms. A learned potential proposed the structures, r²SCAN+rVV10 converged them, and any other method is a single point on those. Where 17 saddles from the same search were set against experiments, mostly for small molecules on silicon and metals, r²SCAN+rVV10's energy from the gas was off by 0.38 eV on average (70% of their mean size), and too low in 16. Against seven measured activation energies of eliminations from silanes, halodisilanes and germanes in the gas, r²SCAN+rVV10 with zero-point terms was off by 0.18 eV on average (8%), and missed our mark on the changes between like reactions (0.28 eV off, or about 100% of their mean size). On those molecules ωB97M-V (7%) and CCSD(T) (5%) met our marks. The highest step of one atom's removal didn't predict the measured activation energies of eight whole etches of Si and SiO₂, and missed our mark. Three of those, all by halogens or their atoms, had a stage for which no path to a stable product was found, and the other five were off by 0.8 eV on average (about 80%). RPBE has no dispersion term, so can put a state that dispersion binds, as it does a large adsorbed molecule, far too high. The methods' agreement is therefore also counted without it. A value “on a cluster” is a hybrid's on the slab, corrected to the named method on a cluster that is cut from it, and so isn't independent of that hybrid's."], "members": [{"member": "HCOOH", "note": "Its own record lists a doubt.", "r²SCAN+rVV10": 1.61, "CCSD(T) on a cluster": 1.62, "HSE06-D3(BJ)": 1.74, "rev-vdW-DF2": 1.59, "RPBE": 1.72, "ωB97M-V": 1.59}, {"member": "HF", "note": "Its own record lists a doubt.", "r²SCAN+rVV10": 1.32, "CCSD(T) on a cluster": 1.27, "HSE06-D3(BJ)": 1.4, "rev-vdW-DF2": 1.33, "RPBE": 1.35, "ωB97M-V": 1.22}, {"member": "H₂O", "note": "Its own record lists a doubt.", "r²SCAN+rVV10": 1.76, "CCSD(T) on a cluster": 1.88, "HSE06-D3(BJ)": 1.88, "rev-vdW-DF2": 1.75, "RPBE": 1.93, "ωB97M-V": 1.83}], "agreement": {"margin": 0.03, "all methods but CCSD(T) on a cluster and RPBE": {"on_each_member's_sign": {"agree": 3, "disagree": 0}, "on_each_pair's_order": {"agree": 3, "disagree": 0}}, "all methods": {"on_each_member's_sign": {"agree": 3, "disagree": 0}, "on_each_pair's_order": {"agree": 3, "disagree": 0}}, "HSE06-D3(BJ) against r²SCAN+rVV10": {"on_each_member's_sign": {"agree": 3, "disagree": 0}, "on_each_pair's_order": {"agree": 3, "disagree": 0}, "mean_difference": 0.11, "mean_absolute_difference_as_percent_of_the_mean_size": 7.0, "mean_absolute_difference_in_changes_between_members_as_percent_of_their_mean_size": 11.4}, "rev-vdW-DF2 against r²SCAN+rVV10": {"on_each_member's_sign": {"agree": 3, "disagree": 0}, "on_each_pair's_order": {"agree": 3, "disagree": 0}, "mean_difference": -0.00667, "mean_absolute_difference_as_percent_of_the_mean_size": 0.9, "mean_absolute_difference_in_changes_between_members_as_percent_of_their_mean_size": 6.8}, "ωB97M-V against r²SCAN+rVV10": {"on_each_member's_sign": {"agree": 3, "disagree": 0}, "on_each_pair's_order": {"agree": 3, "disagree": 0}, "mean_difference": -0.0167, "mean_absolute_difference_as_percent_of_the_mean_size": 4.1, "mean_absolute_difference_in_changes_between_members_as_percent_of_their_mean_size": 38.6}, "CCSD(T) on a cluster against r²SCAN+rVV10": {"on_each_member's_sign": {"agree": 3, "disagree": 0}, "on_each_pair's_order": {"agree": 3, "disagree": 0}, "mean_difference": 0.0267, "mean_absolute_difference_as_percent_of_the_mean_size": 3.8, "mean_absolute_difference_in_changes_between_members_as_percent_of_their_mean_size": 38.6}, "RPBE against r²SCAN+rVV10": {"on_each_member's_sign": {"agree": 3, "disagree": 0}, "on_each_pair's_order": {"agree": 3, "disagree": 0}, "mean_difference": 0.103, "mean_absolute_difference_as_percent_of_the_mean_size": 6.6, "mean_absolute_difference_in_changes_between_members_as_percent_of_their_mean_size": 31.8}}}, {"quantity": "the largest rise on the whole way from the reactants to the products, any desorption included, in eV", "methods_and_checks": ["Plane-wave PAW DFT on slabs in the DFT code, with no zero-point terms. A learned potential proposed the structures, r²SCAN+rVV10 converged them, and any other method is a single point on those. Where 17 saddles from the same search were set against experiments, mostly for small molecules on silicon and metals, r²SCAN+rVV10's energy from the gas was off by 0.38 eV on average (70% of their mean size), and too low in 16. Against seven measured activation energies of eliminations from silanes, halodisilanes and germanes in the gas, r²SCAN+rVV10 with zero-point terms was off by 0.18 eV on average (8%), and missed our mark on the changes between like reactions (0.28 eV off, or about 100% of their mean size). On those molecules ωB97M-V (7%) and CCSD(T) (5%) met our marks. The highest step of one atom's removal didn't predict the measured activation energies of eight whole etches of Si and SiO₂, and missed our mark. Three of those, all by halogens or their atoms, had a stage for which no path to a stable product was found, and the other five were off by 0.8 eV on average (about 80%). RPBE has no dispersion term, so can put a state that dispersion binds, as it does a large adsorbed molecule, far too high. The methods' agreement is therefore also counted without it. A value “on a cluster” is a hybrid's on the slab, corrected to the named method on a cluster that is cut from it, and so isn't independent of that hybrid's."], "members": [{"member": "HCOOH", "note": "Its own record lists a doubt.", "r²SCAN+rVV10": 1.61, "CCSD(T) on a cluster": 1.62, "HSE06-D3(BJ)": 1.74, "rev-vdW-DF2": 1.59, "RPBE": 1.72, "ωB97M-V": 1.59}, {"member": "HF", "note": "Its own record lists a doubt.", "r²SCAN+rVV10": 1.32, "CCSD(T) on a cluster": 1.27, "HSE06-D3(BJ)": 1.4, "rev-vdW-DF2": 1.33, "RPBE": 1.35, "ωB97M-V": 1.22}, {"member": "H₂O", "note": "Its own record lists a doubt.", "r²SCAN+rVV10": 1.76, "CCSD(T) on a cluster": 1.88, "HSE06-D3(BJ)": 1.88, "rev-vdW-DF2": 1.75, "RPBE": 1.93, "ωB97M-V": 1.83}], "agreement": {"margin": 0.03, "all methods but CCSD(T) on a cluster and RPBE": {"on_each_member's_sign": {"agree": 3, "disagree": 0}, "on_each_pair's_order": {"agree": 3, "disagree": 0}}, "all methods": {"on_each_member's_sign": {"agree": 3, "disagree": 0}, "on_each_pair's_order": {"agree": 3, "disagree": 0}}, "HSE06-D3(BJ) against r²SCAN+rVV10": {"on_each_member's_sign": {"agree": 3, "disagree": 0}, "on_each_pair's_order": {"agree": 3, "disagree": 0}, "mean_difference": 0.11, "mean_absolute_difference_as_percent_of_the_mean_size": 7.0, "mean_absolute_difference_in_changes_between_members_as_percent_of_their_mean_size": 11.4}, "rev-vdW-DF2 against r²SCAN+rVV10": {"on_each_member's_sign": {"agree": 3, "disagree": 0}, "on_each_pair's_order": {"agree": 3, "disagree": 0}, "mean_difference": -0.00667, "mean_absolute_difference_as_percent_of_the_mean_size": 0.9, "mean_absolute_difference_in_changes_between_members_as_percent_of_their_mean_size": 6.8}, "ωB97M-V against r²SCAN+rVV10": {"on_each_member's_sign": {"agree": 3, "disagree": 0}, "on_each_pair's_order": {"agree": 3, "disagree": 0}, "mean_difference": -0.0167, "mean_absolute_difference_as_percent_of_the_mean_size": 4.1, "mean_absolute_difference_in_changes_between_members_as_percent_of_their_mean_size": 38.6}, "CCSD(T) on a cluster against r²SCAN+rVV10": {"on_each_member's_sign": {"agree": 3, "disagree": 0}, "on_each_pair's_order": {"agree": 3, "disagree": 0}, "mean_difference": 0.0267, "mean_absolute_difference_as_percent_of_the_mean_size": 3.8, "mean_absolute_difference_in_changes_between_members_as_percent_of_their_mean_size": 38.6}, "RPBE against r²SCAN+rVV10": {"on_each_member's_sign": {"agree": 3, "disagree": 0}, "on_each_pair's_order": {"agree": 3, "disagree": 0}, "mean_difference": 0.103, "mean_absolute_difference_as_percent_of_the_mean_size": 6.6, "mean_absolute_difference_in_changes_between_members_as_percent_of_their_mean_size": 31.8}}}, {"quantity": "the saddle's energy from the gas, in eV", "methods_and_checks": ["Plane-wave PAW DFT on slabs in the DFT code, with no zero-point terms. A learned potential proposed the structures, r²SCAN+rVV10 converged them, and any other method is a single point on those. Where 17 saddles from the same search were set against experiments, mostly for small molecules on silicon and metals, r²SCAN+rVV10's energy from the gas was off by 0.38 eV on average (70% of their mean size), and too low in 16. Against seven measured activation energies of eliminations from silanes, halodisilanes and germanes in the gas, r²SCAN+rVV10 with zero-point terms was off by 0.18 eV on average (8%), and missed our mark on the changes between like reactions (0.28 eV off, or about 100% of their mean size). On those molecules ωB97M-V (7%) and CCSD(T) (5%) met our marks. The highest step of one atom's removal didn't predict the measured activation energies of eight whole etches of Si and SiO₂, and missed our mark. Three of those, all by halogens or their atoms, had a stage for which no path to a stable product was found, and the other five were off by 0.8 eV on average (about 80%). RPBE has no dispersion term, so can put a state that dispersion binds, as it does a large adsorbed molecule, far too high. The methods' agreement is therefore also counted without it. A value “on a cluster” is a hybrid's on the slab, corrected to the named method on a cluster that is cut from it, and so isn't independent of that hybrid's."], "members": [{"member": "HCOOH", "note": "Its own record lists a doubt.", "r²SCAN+rVV10": 0.67, "CCSD(T) on a cluster": 0.82, "HSE06-D3(BJ)": 0.84, "rev-vdW-DF2": 0.73, "RPBE": 1.33, "ωB97M-V": 0.77}, {"member": "HF", "note": "Its own record lists a doubt.", "r²SCAN+rVV10": 0.36, "CCSD(T) on a cluster": 0.58, "HSE06-D3(BJ)": 0.56, "rev-vdW-DF2": 0.41, "RPBE": 0.77, "ωB97M-V": 0.46}, {"member": "H₂O", "note": "Its own record lists a doubt.", "r²SCAN+rVV10": 1.11, "CCSD(T) on a cluster": 1.32, "HSE06-D3(BJ)": 1.29, "rev-vdW-DF2": 1.16, "RPBE": 1.66, "ωB97M-V": 1.26}], "agreement": {"margin": 0.03, "all methods but CCSD(T) on a cluster and RPBE": {"on_each_member's_sign": {"agree": 3, "disagree": 0}, "on_each_pair's_order": {"agree": 3, "disagree": 0}}, "all methods": {"on_each_member's_sign": {"agree": 3, "disagree": 0}, "on_each_pair's_order": {"agree": 3, "disagree": 0}}, "HSE06-D3(BJ) against r²SCAN+rVV10": {"on_each_member's_sign": {"agree": 3, "disagree": 0}, "on_each_pair's_order": {"agree": 3, "disagree": 0}, "mean_difference": 0.183, "mean_absolute_difference_as_percent_of_the_mean_size": 25.7, "mean_absolute_difference_in_changes_between_members_as_percent_of_their_mean_size": 4.0}, "rev-vdW-DF2 against r²SCAN+rVV10": {"on_each_member's_sign": {"agree": 3, "disagree": 0}, "on_each_pair's_order": {"agree": 3, "disagree": 0}, "mean_difference": 0.0533, "mean_absolute_difference_as_percent_of_the_mean_size": 7.5, "mean_absolute_difference_in_changes_between_members_as_percent_of_their_mean_size": 1.3}, "ωB97M-V against r²SCAN+rVV10": {"on_each_member's_sign": {"agree": 3, "disagree": 0}, "on_each_pair's_order": {"agree": 3, "disagree": 0}, "mean_difference": 0.117, "mean_absolute_difference_as_percent_of_the_mean_size": 16.4, "mean_absolute_difference_in_changes_between_members_as_percent_of_their_mean_size": 6.7}, "CCSD(T) on a cluster against r²SCAN+rVV10": {"on_each_member's_sign": {"agree": 3, "disagree": 0}, "on_each_pair's_order": {"agree": 3, "disagree": 0}, "mean_difference": 0.193, "mean_absolute_difference_as_percent_of_the_mean_size": 27.1, "mean_absolute_difference_in_changes_between_members_as_percent_of_their_mean_size": 9.3}, "RPBE against r²SCAN+rVV10": {"on_each_member's_sign": {"agree": 3, "disagree": 0}, "on_each_pair's_order": {"agree": 3, "disagree": 0}, "mean_difference": 0.54, "mean_absolute_difference_as_percent_of_the_mean_size": 75.7, "mean_absolute_difference_in_changes_between_members_as_percent_of_their_mean_size": 33.3}}}, {"quantity": "the adsorption energy, in eV", "methods_and_checks": ["Plane-wave PAW DFT on slabs in the DFT code, with no zero-point terms. A learned potential proposed the structures, r²SCAN+rVV10 converged them, and any other method is a single point on those. Where 17 saddles from the same search were set against experiments, mostly for small molecules on silicon and metals, r²SCAN+rVV10's energy from the gas was off by 0.38 eV on average (70% of their mean size), and too low in 16. Against seven measured activation energies of eliminations from silanes, halodisilanes and germanes in the gas, r²SCAN+rVV10 with zero-point terms was off by 0.18 eV on average (8%), and missed our mark on the changes between like reactions (0.28 eV off, or about 100% of their mean size). On those molecules ωB97M-V (7%) and CCSD(T) (5%) met our marks. The highest step of one atom's removal didn't predict the measured activation energies of eight whole etches of Si and SiO₂, and missed our mark. Three of those, all by halogens or their atoms, had a stage for which no path to a stable product was found, and the other five were off by 0.8 eV on average (about 80%). RPBE has no dispersion term, so can put a state that dispersion binds, as it does a large adsorbed molecule, far too high. The methods' agreement is therefore also counted without it. A value “on a cluster” is a hybrid's on the slab, corrected to the named method on a cluster that is cut from it, and so isn't independent of that hybrid's."], "members": [{"member": "HCOOH", "note": "Its own record lists a doubt.", "r²SCAN+rVV10": -0.94, "CCSD(T) on a cluster": -0.81, "HSE06-D3(BJ)": -0.89, "rev-vdW-DF2": -0.86, "RPBE": -0.39, "ωB97M-V": -0.82}, {"member": "HF", "note": "Its own record lists a doubt.", "r²SCAN+rVV10": -0.96, "CCSD(T) on a cluster": -0.69, "HSE06-D3(BJ)": -0.84, "rev-vdW-DF2": -0.92, "RPBE": -0.58, "ωB97M-V": -0.77}, {"member": "H₂O", "note": "Its own record lists a doubt.", "r²SCAN+rVV10": -0.65, "CCSD(T) on a cluster": -0.56, "HSE06-D3(BJ)": -0.59, "rev-vdW-DF2": -0.59, "RPBE": -0.27, "ωB97M-V": -0.57}], "agreement": {"margin": 0.03, "all methods but CCSD(T) on a cluster and RPBE": {"on_each_member's_sign": {"agree": 3, "disagree": 0}, "on_each_pair's_order": {"agree": 2, "disagree": 1}}, "all methods": {"on_each_member's_sign": {"agree": 3, "disagree": 0}, "on_each_pair's_order": {"agree": 2, "disagree": 1}}, "HSE06-D3(BJ) against r²SCAN+rVV10": {"on_each_member's_sign": {"agree": 3, "disagree": 0}, "on_each_pair's_order": {"agree": 2, "disagree": 0, "too_close_to_tell": 1}, "mean_difference": 0.0767, "mean_absolute_difference_as_percent_of_the_mean_size": 9.0, "mean_absolute_difference_in_changes_between_members_as_percent_of_their_mean_size": 22.6}, "rev-vdW-DF2 against r²SCAN+rVV10": {"on_each_member's_sign": {"agree": 3, "disagree": 0}, "on_each_pair's_order": {"agree": 2, "disagree": 0, "too_close_to_tell": 1}, "mean_difference": 0.06, "mean_absolute_difference_as_percent_of_the_mean_size": 7.1, "mean_absolute_difference_in_changes_between_members_as_percent_of_their_mean_size": 12.9}, "ωB97M-V against r²SCAN+rVV10": {"on_each_member's_sign": {"agree": 3, "disagree": 0}, "on_each_pair's_order": {"agree": 2, "disagree": 0, "too_close_to_tell": 1}, "mean_difference": 0.13, "mean_absolute_difference_as_percent_of_the_mean_size": 15.3, "mean_absolute_difference_in_changes_between_members_as_percent_of_their_mean_size": 35.5}, "CCSD(T) on a cluster against r²SCAN+rVV10": {"on_each_member's_sign": {"agree": 3, "disagree": 0}, "on_each_pair's_order": {"agree": 2, "disagree": 0, "too_close_to_tell": 1}, "mean_difference": 0.163, "mean_absolute_difference_as_percent_of_the_mean_size": 19.2, "mean_absolute_difference_in_changes_between_members_as_percent_of_their_mean_size": 58.1}, "RPBE against r²SCAN+rVV10": {"on_each_member's_sign": {"agree": 3, "disagree": 0}, "on_each_pair's_order": {"agree": 2, "disagree": 0, "too_close_to_tell": 1}, "mean_difference": 0.437, "mean_absolute_difference_as_percent_of_the_mean_size": 51.4, "mean_absolute_difference_in_changes_between_members_as_percent_of_their_mean_size": 54.8}}}, {"quantity": "the reaction energy, in eV", "methods_and_checks": ["Plane-wave PAW DFT on slabs in the DFT code, with no zero-point terms. A learned potential proposed the structures, r²SCAN+rVV10 converged them, and any other method is a single point on those. Where 17 saddles from the same search were set against experiments, mostly for small molecules on silicon and metals, r²SCAN+rVV10's energy from the gas was off by 0.38 eV on average (70% of their mean size), and too low in 16. Against seven measured activation energies of eliminations from silanes, halodisilanes and germanes in the gas, r²SCAN+rVV10 with zero-point terms was off by 0.18 eV on average (8%), and missed our mark on the changes between like reactions (0.28 eV off, or about 100% of their mean size). On those molecules ωB97M-V (7%) and CCSD(T) (5%) met our marks. The highest step of one atom's removal didn't predict the measured activation energies of eight whole etches of Si and SiO₂, and missed our mark. Three of those, all by halogens or their atoms, had a stage for which no path to a stable product was found, and the other five were off by 0.8 eV on average (about 80%). RPBE has no dispersion term, so can put a state that dispersion binds, as it does a large adsorbed molecule, far too high. The methods' agreement is therefore also counted without it. A value “on a cluster” is a hybrid's on the slab, corrected to the named method on a cluster that is cut from it, and so isn't independent of that hybrid's."], "members": [{"member": "HCOOH", "note": "Its own record lists a doubt.", "r²SCAN+rVV10": 0.02, "CCSD(T) on a cluster": 0.02, "HSE06-D3(BJ)": 0.12, "rev-vdW-DF2": 0.01, "RPBE": -0.71, "ωB97M-V": 0.04}, {"member": "HF", "note": "Its own record lists a doubt.", "r²SCAN+rVV10": -0.55, "CCSD(T) on a cluster": -0.52, "HSE06-D3(BJ)": -0.41, "rev-vdW-DF2": -0.52, "RPBE": -1.33, "ωB97M-V": -0.51}, {"member": "H₂O", "note": "Its own record lists a doubt.", "r²SCAN+rVV10": -0.08, "CCSD(T) on a cluster": -0.07, "HSE06-D3(BJ)": 0.02, "rev-vdW-DF2": -0.08, "RPBE": -0.88, "ωB97M-V": -0.06}], "agreement": {"margin": 0.03, "all methods but CCSD(T) on a cluster and RPBE": {"on_each_member's_sign": {"agree": 1, "disagree": 0, "too_close_to_tell": 2}, "on_each_pair's_order": {"agree": 3, "disagree": 0}}, "all methods": {"on_each_member's_sign": {"agree": 1, "disagree": 1, "too_close_to_tell": 1}, "on_each_pair's_order": {"agree": 3, "disagree": 0}}, "HSE06-D3(BJ) against r²SCAN+rVV10": {"on_each_member's_sign": {"agree": 1, "disagree": 0, "too_close_to_tell": 2}, "on_each_pair's_order": {"agree": 3, "disagree": 0}, "mean_difference": 0.113, "mean_absolute_difference_as_percent_of_the_mean_size": 52.3, "mean_absolute_difference_in_changes_between_members_as_percent_of_their_mean_size": 7.0}, "rev-vdW-DF2 against r²SCAN+rVV10": {"on_each_member's_sign": {"agree": 2, "disagree": 0, "too_close_to_tell": 1}, "on_each_pair's_order": {"agree": 3, "disagree": 0}, "mean_difference": 0.00667, "mean_absolute_difference_as_percent_of_the_mean_size": 6.2, "mean_absolute_difference_in_changes_between_members_as_percent_of_their_mean_size": 7.0}, "ωB97M-V against r²SCAN+rVV10": {"on_each_member's_sign": {"agree": 2, "disagree": 0, "too_close_to_tell": 1}, "on_each_pair's_order": {"agree": 3, "disagree": 0}, "mean_difference": 0.0267, "mean_absolute_difference_as_percent_of_the_mean_size": 12.3, "mean_absolute_difference_in_changes_between_members_as_percent_of_their_mean_size": 3.5}, "CCSD(T) on a cluster against r²SCAN+rVV10": {"on_each_member's_sign": {"agree": 2, "disagree": 0, "too_close_to_tell": 1}, "on_each_pair's_order": {"agree": 3, "disagree": 0}, "mean_difference": 0.0133, "mean_absolute_difference_as_percent_of_the_mean_size": 6.2, "mean_absolute_difference_in_changes_between_members_as_percent_of_their_mean_size": 5.3}, "RPBE against r²SCAN+rVV10": {"on_each_member's_sign": {"agree": 2, "disagree": 0, "too_close_to_tell": 1}, "on_each_pair's_order": {"agree": 3, "disagree": 0}, "mean_difference": -0.77, "mean_absolute_difference_as_percent_of_the_mean_size": 355.4, "mean_absolute_difference_in_changes_between_members_as_percent_of_their_mean_size": 12.3}}}]}